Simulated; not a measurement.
{"formula": "CuMgZn2S4", "space_group": "I-42m", "property": "magnetic moments under pressure", "method": {"name": "r²SCAN, from cells of slightly less and more volume with the shape and atoms relaxed, at 0 K", "program": "dft", "known_error": "In our tests of r²SCAN on three strongly magnetic metals, the net moment's fall with pressure was within 12% of the measured one in two of them, but three times too small in YFe₂, and in 29 crystals whose d ln m/d ln V was 1 or more, another meta-GGA found no magnetic order in half, and typically differed by a factor of two in the rest."}, "caution": "Some of these results are doubtful; see the notes after them.", "values": {"log_moment_slope_with_log_volume": 4.81, "hydrostatic_bulk_modulus_GPa": 71.9}, "structure": {"cell": {"a": 5.368, "c": 11.012}, "sites": [["Cu", "2a", 0, 0, 0], ["Mg", "2b", 0, 0, 0.5], ["Zn", "4d", 0, 0.5, 0.25], ["S", "8i", 0.2375, 0.2375, 0.1276]], "relaxed_in": "r²SCAN", "starting_structure": "a calculated one from the Alexandria database"}, "ground_state": {"method": "r²SCAN", "program": "dft", "energy_above_hull_meV_per_atom": 91, "magnetic_order": "ferromagnetic", "kind_of_order_is_decided_in_this_method": false}, "notes_on_the_results": {"notes": ["With 2% less and more volume (steps of 0.02 in ln V), and the shape and atoms relaxed, in the same magnetic order, the pressure changes by +1.50 and −1.38 GPa, which is a bulk modulus of 71.9 GPa. Each 1% of volume changes a by 0.36% and c by 0.27%.", "The integral of the spin density's size, which is 0.10 μB per atom, changes by −10.87% when squeezed and by +8.38% when stretched, so d ln m/d ln V is 4.81. The net moment changes by −0.086 and +0.066 μB per formula unit.", "Its elastic constants didn't settle whether the structure is mechanically stable, and these results are for it with its symmetry kept.", "The remaining notes are on the crystal's structure and ground state.", "The magnetic order is undecided, since the lowest states are too close to rank with confidence. DFT often gives a metal weak moments that the real one lacks, so this one's may not be real."]}, "run_times": {"this_property": ["r²SCAN relaxation in a fixed cell, 5 runs (8 atoms, 600 k-points, spin-polarised): from 9 s (1 step) to 22 s (2 steps) on 16 vCPUs (AMD EPYC), summing to 86 s."]}}